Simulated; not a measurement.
{"formula": "Rh8SnGe2", "space_group": "Immm", "property": "orbital make-up of the electronic states", "method": {"name": "r²SCAN, with Löwdin's projections of the states", "program": "our DFT code", "known_error": "In our tests on 61 crystals, our DFT code and VASP agreed within 0.05 eV on a centre and 1 point on a share nine times in ten, but another choice of orbitals often changes a share by 10 to 60% of itself, and typically moves a centre by 0.1 eV, or by 0.3 for an early metal's d and 0.7 for a metal's p."}, "notes": ["Our DFT code projects the states on free atoms' orbitals, made orthogonal by Löwdin's method, and our own script averages over energy, so counts and shares are approximate.", "A shell's centre is the mean energy of the middle 80% of its filled states, over all its element's atoms, and its marks are the means around their 10% and 90% points. Its count includes its share of the bonds, so a formally empty shell has one too.", "Energies are from the Fermi level, and states are counted down to −12 eV, or −17 for Sn 5s, Sn 5p, Ge 4s and Ge 4p. A shell may have gaps between its marks, so its centre is a mean and needn't be a level. Weight in a distant band can pull a mark far out, and the centre too.", "Densities of states are of both spins, and are converged to about 5%, except beside narrow peaks and in dips. Those at the Fermi level are averaged over about 0.1 eV, so beside a steep edge they take in its tail.", "The rest of the states lies in shells that aren't named, such as most elements' outer s, or in no orbital, as between the atoms. Most metals' empty p shells aren't projected on, so their neighbours' counts and shares take in part of that weight.", "These states are calculated without spin–orbit coupling, which would split Sn 5p."], "values": {"filled_shells": {"Rh 4d": {"electrons_per_atom": 8.3, "centre_eV": -2.61, "lower_mark_eV": -5.1, "upper_mark_eV": -0.7}, "Sn 5s": {"electrons_per_atom": 1.3, "centre_eV": -8.69, "lower_mark_eV": -9.5, "upper_mark_eV": -3.3}, "Sn 5p": {"electrons_per_atom": 2.5, "centre_eV": -4.39, "lower_mark_eV": -6.1, "upper_mark_eV": -1.9}, "Ge 4s": {"electrons_per_atom": 1.4, "centre_eV": -9.69, "lower_mark_eV": -10.7, "upper_mark_eV": -4.0}, "Ge 4p": {"electrons_per_atom": 2.7, "centre_eV": -4.4, "lower_mark_eV": -6.1, "upper_mark_eV": -1.2}}, "states_at_the_fermi_level_per_eV_per_atom": 0.85, "mean_states_per_eV_per_atom_in_ranges_from_the_fermi_level": {"−1.5 to 0 eV": 1.32, "−0.3 to 0 eV": 0.74, "0 to 0.3 eV": 0.89, "0 to 1.5 eV": 0.54}, "shares_at_the_fermi_level_percent": {"Rh 4d": 88, "Ge 4p": 5, "Sn 5p": 1, "Ge 4s": 1, "the rest": 5}, "states_at_the_fermi_level_per_eV_per_atom_of_its_element": {"Rh 4d": 1.03, "Sn 5s": 0.047, "Sn 5p": 0.13, "Ge 4s": 0.032, "Ge 4p": 0.23}}, "structure": {"cell": {"a": 4.02, "b": 6.647, "c": 12.116}, "sites": [["Rh", "4g", 0, 0.3008, 0], ["Rh", "4i", 0, 0, 0.1485], ["Rh", "8l", 0, 0.221, 0.3334], ["Sn", "2b", 0, 0.5, 0.5], ["Ge", "4j", 0.5, 0, 0.3144]], "relaxed_in": "r²SCAN", "starting_structure": "a calculated one from the Alexandria database"}, "ground_state": {"method": "r²SCAN", "program": "our DFT code", "energy_above_hull_meV_per_atom": 89, "magnetic_order": "none"}, "notes_on_the_results": {"notes": ["Within 1.5 eV of the Fermi level the density of states, per eV and atom and averaged over about 0.1 eV, is highest (1.78) at −1.35 eV. Within 1.5 eV of the Fermi level it is lowest (0.29) at +1.30 eV."]}, "run_times": {"this_property": ["Our DFT code, r²SCAN single point with density of states (11 atoms, 9×9×9 k-mesh, 17×17×17 k-mesh for the density of states): 74 s on 16 vCPUs (Intel Xeon)."]}}